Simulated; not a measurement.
{"formula": "Cs5AsP4Se12", "space_group": "P4_2/m", "property": "electric field gradients and quadrupole couplings", "method": {"name": "r²SCAN+rVV10", "program": "dft", "known_error": "In our tests on 74 crystals, 83 quadrupole couplings of various elements lay typically 10% from the measured ones, and within 25% four times in five, though small ones can be far off."}, "notes": ["The gradients are for atoms at rest. Vzz is the tensor's principal value of largest size. A coupling is the size of eQVzz/h, for the isotope's tabulated quadrupole moment Q (Stone, IAEA, INDC(NDS)-0833, 2021). A site's number counts its element's sites in the structure's order.", "The remaining notes are on the crystal's structure and ground state.", "The gap in r²SCAN+rVV10 is typically 20 to 30% too narrow, by our tests."], "caution": "Some of these results are doubtful; see the notes after them.", "structure": {"cell": {"a": 13.827, "c": 7.556}, "sites": [["Cs", "2a", 0, 0, 0], ["Cs", "4j", 0.3222, 0.341, 0], ["Cs", "4j", 0.3236, 0.9689, 0], ["As", "2c", 0, 0.5, 0], ["P", "4j", 0.1155, 0.7452, 0], ["P", "4j", 0.2039, 0.6066, 0], ["Se", "4j", 0.0349, 0.3091, 0], ["Se", "4j", 0.3555, 0.6331, 0], ["Se", "8k", 0.1485, 0.5263, 0.2332], ["Se", "8k", 0.1526, 0.8206, 0.2418]], "relaxed_in": "r²SCAN+rVV10", "starting_structure": "a measured one from the Crystallography Open Database"}, "values": {"sites": {"Cs1": {"Vzz_1e21_V_per_m2": -6.6, "asymmetry": 0.97, "isotope": "133Cs", "quadrupole_coupling_size_MHz": 0.547, "highest_NQR_line_MHz": 0.105}, "Cs2": {"Vzz_1e21_V_per_m2": 4.96, "asymmetry": 0.73, "isotope": "133Cs", "quadrupole_coupling_size_MHz": 0.411, "highest_NQR_line_MHz": 0.083}, "Cs3": {"Vzz_1e21_V_per_m2": 7.0, "asymmetry": 0.31, "isotope": "133Cs", "quadrupole_coupling_size_MHz": 0.581, "highest_NQR_line_MHz": 0.123}, "As": {"Vzz_1e21_V_per_m2": -2.6, "asymmetry": 0.71, "Vzz_axis": "at right angles to c (towards a neighbouring Se)", "isotope": "75As", "quadrupole_coupling_size_MHz": 19.6, "highest_NQR_line_MHz": 10.6}, "P1": {"Vzz_1e21_V_per_m2": 1.75, "asymmetry": 0.78}, "P2": {"Vzz_1e21_V_per_m2": -2.37, "asymmetry": 0.93}, "Se1": {"Vzz_1e21_V_per_m2": -39.6, "asymmetry": 0.93}, "Se2": {"Vzz_1e21_V_per_m2": 48.0, "asymmetry": 0.04}, "Se3": {"Vzz_1e21_V_per_m2": 36.8, "asymmetry": 0.95}, "Se4": {"Vzz_1e21_V_per_m2": 48.0, "asymmetry": 0.22}}}, "ground_state": {"method": "r²SCAN+rVV10", "program": "dft", "energy_above_hull_meV_per_atom": 0, "magnetic_order": "none"}, "notes_on_the_results": {"notes": ["By Löwdin's projections, As's p orbital along the axis of Vzz holds 0.90 electrons, and the two across it 0.87 each on average. These counts move charge from anions to cations, so they compare only between sites with like neighbours, and to about 0.03 electron. In our tests an imbalance of under 0.2 electron followed the gradient poorly.", "Where the asymmetry is near 1, Vzz's sign and axis say little."]}, "run_times": {"this_property": ["r²SCAN+rVV10 single point with electric field gradients (44 atoms, 45 k-points): 57 s on 16 vCPUs (Intel Xeon).", "r²SCAN+rVV10 single point (44 atoms, 45 k-points): 93 s on 16 vCPUs (Intel Xeon).", "Together these used 40 vCPU-minutes."]}}